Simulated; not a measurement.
{"formula": "K4TlCl5", "space_group": "I4/m", "property": "spin–orbit splittings at the band edges", "method": {"name": "r²SCAN with spin–orbit coupling", "program": "dft", "known_error": "In our tests on 11 semiconductors with no atom heavier than tellurium, r²SCAN's split-off energies were typically 5% under the measured ones (in Carrier and Wei, arXiv:cond-mat/0403409), while its gaps are usually too narrow, and its spin splittings have had only one test against measurement (Sakano et al., arXiv:1205.3005)."}, "notes": ["The bands, and so the gap, were made self-consistent with spin–orbit coupling, with no atom moved.", "The crystal has an inversion, which with time reversal keeps every level twofold, so no band's spins are split.", "Coordinates of k are in the reciprocal axes of the conventional cell.", "The remaining notes are on the crystal's structure and ground state.", "Without spin–orbit coupling, the gap in r²SCAN+rVV10 of a halide of Tl or Pb is typically about 10% too narrow.", "With spin–orbit coupling a gap in r²SCAN+rVV10 is usually too narrow, so it needn't be nearer the real one than the gap without."], "values": {"r²SCAN_gap_without_the_coupling_eV": 4.5, "r²SCAN_gap_with_the_coupling_eV": 3.95, "valence_top_at": "zone-boundary point k = (0.5, 0.5, 0.5)", "conduction_bottom_at": "zone-boundary point k = (0.5, 0.5, 0.5)", "valence_spin_splitting_meV": 0, "valence_spin_splitting_coefficient_α_eV_Å": 0, "conduction_spin_splitting_meV": 0, "conduction_spin_splitting_coefficient_α_eV_Å": 0}, "structure": {"cell": {"a": 9.902, "c": 6.263}, "sites": [["K", "8h", 0.2003, 0.3973, 0], ["Tl", "2a", 0, 0, 0], ["Cl", "2b", 0, 0, 0.5], ["Cl", "8h", 0.1018, 0.6945, 0]], "relaxed_in": "r²SCAN+rVV10", "starting_structure": "a calculated one from the Alexandria database"}, "ground_state": {"method": "r²SCAN+rVV10", "program": "dft", "energy_above_hull_meV_per_atom": 7, "magnetic_order": "none"}, "notes_on_the_results": {"notes": ["Without the coupling, the conduction edge at the zone-boundary point k = (0.5, 0, 0.5) has three levels within 537 meV. With it, the second pair of levels there lies 1.01 eV higher than the first, and the third 1.27 eV higher. The closest fit to one threefold level has a split-off energy of 1.06 eV. That doesn't count as a value, since levels so far apart may be unrelated, and fit by chance.", "Without the coupling, the valence edge isn't a threefold level that lies clear of the other bands, so it gets no split-off energy."]}, "run_times": {"this_property": ["r²SCAN single point, 2 runs (10 atoms): 7 s (32 k-points) and 16 s (160 k-points) on 4 vCPUs (Intel Xeon).", "r²SCAN single point with band energies, 2 runs (10 atoms, 32 k-points): 14 s (bands at 27 k-points) and 18 s (bands at 47 k-points) on 4 vCPUs (Intel Xeon).", "r²SCAN+SOC single point with band energies (10 atoms, 32 k-points, with a search for the band edges over many further k-points): 9 s on 16 vCPUs (AMD EPYC).", "Together these used 6.1 vCPU-minutes."]}}